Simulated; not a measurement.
{"formula": "AcAlNpO6", "space_group": "P312", "property": "Bader charges", "method": {"name": "r²SCAN+U (U = 1 eV on Np), with Bader's analysis of the density", "program": "our DFT code", "known_error": "In our tests on over 100 crystals, our DFT code's and VASP's mean charges of an element differed by 0.01 e in the median, and by about 0.3 e at most, in perchlorates, where our DFT code's match a calculation with all the electrons."}, "notes": ["A Bader charge is not an oxidation state: in a salt it's usually smaller, and in an alloy it also counts how the atoms share the space.", "Our own script averages the atoms' charges, and gives any maximum of the density on a bond between two like atoms of a non-metal or metalloid to those atoms.", "The values leave out spin–orbit coupling.", "The remaining notes are on the crystal's structure and ground state.", "The ground state's moments on neptunium are the spins alone, without the orbital moments that spin–orbit coupling brings. The real moments on neptunium, and their order, may be quite different, or they may vanish.", "With spin–orbit coupling a gap in r²SCAN+U is usually too narrow, so it needn't be nearer the real one than the gap without.", "r²SCAN+U can choose the wrong magnetic order, or give one to a crystal that really has none."], "caution": "The crystal's structure or ground state is in some doubt; see the notes after the results.", "values": {"mean_charges_e": {"Al": 2.59, "Ac": 2.41, "Np": 2.81, "O": -1.3}, "mean_basin_volumes_Å3": {"Al": 3.3, "Ac": 22.7, "Np": 14.0, "O": 15.1}}, "structure": {"cell": {"a": 5.278, "c": 5.418}, "sites": [["Al", "1a", 0, 0, 0], ["Ac", "1d", "1/3", "2/3", 0.5], ["Np", "1e", "2/3", "1/3", 0], ["O", "6l", 0.3143, 0.0279, 0.2022]], "relaxed_in": "r²SCAN+U (U = 1 eV on Np)", "starting_structure": "a calculated one from the Alexandria database"}, "ground_state": {"method": "r²SCAN+U", "program": "our DFT code", "energy_above_hull_meV_per_atom": 19, "magnetic_order": "ferromagnetic", "kind_of_order_is_decided_in_this_method": false}, "notes_on_the_results": {"notes": ["The remaining notes are on the crystal's structure and ground state.", "The magnetic order is undecided, since the lowest states are too close to rank with confidence.", "The gap depends on the order: in r²SCAN+U and on the same k-points, another state, with opposed spins and no net moment, has a gap that is 0.09 eV wider."]}, "run_times": {"this_property": ["Our DFT code, r²SCAN+U single point with Bader charges (9 atoms, 392 k-points, spin-polarised): 97 s on 4 vCPUs (Intel Xeon)."]}}